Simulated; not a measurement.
{"series": "Responses to fields and strains: HfO2 with 2 X on cation sites and 2 Nb on cation sites, in a cell of 32 formula units, as a (001) film at +2% strain", "what_changes": "the element X", "about": "These values are gathered from the members' own records, and the series may have further members that aren't given here. A pair of members is compared in the methods that have both. The methods disagree on it if two put it in opposite orders, each by more than any stated margin, and it's otherwise too close to tell if one is within that margin. Signs are counted likewise. A percentage is null where the mean size is within the margin. Agreement between methods doesn't show that they're right.", "quantities": [{"quantity": "the polar phase's static permittivity normal to the film", "methods_and_checks": ["DFT, for one domain at 0 K, from structures that the learned potential PET-MAD proposed. Each functional has its own relaxations. Against measurements, the static permittivity of stress-free cells in r²SCAN+rVV10 had errors of −31 to +145% (8 values) in HfO2 and its alloys and −11 to +27% (6 values) in ZrO2 and its alloys."], "members": [{"member": "Y", "r²SCAN+rVV10": 25.0, "r²SCAN": 26.8, "PBEsol": 26.0, "LDA": 23.7}, {"member": "La", "r²SCAN+rVV10": 26.8, "r²SCAN": 29.5, "PBEsol": 28.0, "LDA": 25.2}, {"member": "Al", "note": "No value in r²SCAN+rVV10. It distorted past our own limits for counting it as that phase, or changed its variant."}], "agreement": {"margin": 0.3, "all methods": {"on_each_member's_sign": {"agree": 2, "disagree": 0}, "on_each_pair's_order": {"agree": 1, "disagree": 0}}, "r²SCAN against r²SCAN+rVV10": {"on_each_member's_sign": {"agree": 2, "disagree": 0}, "on_each_pair's_order": {"agree": 1, "disagree": 0}, "mean_difference": 2.25, "mean_absolute_difference_as_percent_of_the_mean_size": 8.7, "mean_absolute_difference_in_changes_between_members_as_percent_of_their_mean_size": 50.0}, "PBEsol against r²SCAN+rVV10": {"on_each_member's_sign": {"agree": 2, "disagree": 0}, "on_each_pair's_order": {"agree": 1, "disagree": 0}, "mean_difference": 1.1, "mean_absolute_difference_as_percent_of_the_mean_size": 4.2, "mean_absolute_difference_in_changes_between_members_as_percent_of_their_mean_size": 11.1}, "LDA against r²SCAN+rVV10": {"on_each_member's_sign": {"agree": 2, "disagree": 0}, "on_each_pair's_order": {"agree": 1, "disagree": 0}, "mean_difference": -1.45, "mean_absolute_difference_as_percent_of_the_mean_size": 5.6, "mean_absolute_difference_in_changes_between_members_as_percent_of_their_mean_size": 16.7}}}, {"quantity": "the polar phase's e33, in C/m²", "methods_and_checks": ["DFT, for one domain at 0 K, from structures that the learned potential PET-MAD proposed. Each functional has its own relaxations. Signs are for an axis along the polarisation, as counted from the fluorite structure. This quantity wasn't checked against measurements in HfO2 or ZrO2."], "members": [{"member": "Y", "r²SCAN+rVV10": -2.18, "r²SCAN": -2.26, "PBEsol": -2.09, "LDA": -2.11}, {"member": "La", "r²SCAN+rVV10": -2.38, "r²SCAN": -2.65, "PBEsol": -2.28, "LDA": -2.24}, {"member": "Al", "note": "No value in r²SCAN+rVV10. It distorted past our own limits for counting it as that phase, or changed its variant."}], "agreement": {"margin": 0.015, "all methods": {"on_each_member's_sign": {"agree": 2, "disagree": 0}, "on_each_pair's_order": {"agree": 1, "disagree": 0}}, "r²SCAN against r²SCAN+rVV10": {"on_each_member's_sign": {"agree": 2, "disagree": 0}, "on_each_pair's_order": {"agree": 1, "disagree": 0}, "mean_difference": -0.175, "mean_absolute_difference_as_percent_of_the_mean_size": 7.7, "mean_absolute_difference_in_changes_between_members_as_percent_of_their_mean_size": 95.0}, "PBEsol against r²SCAN+rVV10": {"on_each_member's_sign": {"agree": 2, "disagree": 0}, "on_each_pair's_order": {"agree": 1, "disagree": 0}, "mean_difference": 0.095, "mean_absolute_difference_as_percent_of_the_mean_size": 4.2, "mean_absolute_difference_in_changes_between_members_as_percent_of_their_mean_size": 5.0}, "LDA against r²SCAN+rVV10": {"on_each_member's_sign": {"agree": 2, "disagree": 0}, "on_each_pair's_order": {"agree": 1, "disagree": 0}, "mean_difference": 0.105, "mean_absolute_difference_as_percent_of_the_mean_size": 4.6, "mean_absolute_difference_in_changes_between_members_as_percent_of_their_mean_size": 35.0}}}, {"quantity": "the polar phase's d33 with its plane clamped, in pm/V", "methods_and_checks": ["DFT, for one domain at 0 K, from structures that the learned potential PET-MAD proposed. Each functional has its own relaxations. Signs are for an axis along the polarisation, as counted from the fluorite structure. This quantity wasn't checked against measurements in HfO2 or ZrO2."], "members": [{"member": "Y", "r²SCAN+rVV10": -6.16, "r²SCAN": -6.6, "PBEsol": -6.19, "LDA": -6.01}, {"member": "La", "note": "Its own record lists a doubt. The polar phase's softest strain has a modulus of 58 GPa in r²SCAN+rVV10, 37 GPa in r²SCAN, 53 GPa in PBEsol and 70 GPa in LDA, so the constants d that involve it are uncertain.", "r²SCAN+rVV10": -7.09, "r²SCAN": -8.44, "PBEsol": -7.04, "LDA": -6.67}, {"member": "Al", "note": "No value in r²SCAN+rVV10. It distorted past our own limits for counting it as that phase, or changed its variant."}], "agreement": {"margin": 0.05, "all methods": {"on_each_member's_sign": {"agree": 2, "disagree": 0}, "on_each_pair's_order": {"agree": 1, "disagree": 0}}, "r²SCAN against r²SCAN+rVV10": {"on_each_member's_sign": {"agree": 2, "disagree": 0}, "on_each_pair's_order": {"agree": 1, "disagree": 0}, "mean_difference": -0.895, "mean_absolute_difference_as_percent_of_the_mean_size": 13.5, "mean_absolute_difference_in_changes_between_members_as_percent_of_their_mean_size": 97.8}, "PBEsol against r²SCAN+rVV10": {"on_each_member's_sign": {"agree": 2, "disagree": 0}, "on_each_pair's_order": {"agree": 1, "disagree": 0}, "mean_difference": 0.01, "mean_absolute_difference_as_percent_of_the_mean_size": 0.6, "mean_absolute_difference_in_changes_between_members_as_percent_of_their_mean_size": 8.6}, "LDA against r²SCAN+rVV10": {"on_each_member's_sign": {"agree": 2, "disagree": 0}, "on_each_pair's_order": {"agree": 1, "disagree": 0}, "mean_difference": 0.285, "mean_absolute_difference_as_percent_of_the_mean_size": 4.3, "mean_absolute_difference_in_changes_between_members_as_percent_of_their_mean_size": 29.0}}}, {"quantity": "the monoclinic phase's static permittivity normal to the film, with its long axis (when stress-free) in the film's plane and its twofold axis in the film's plane", "methods_and_checks": ["DFT, for one domain at 0 K, from structures that the learned potential PET-MAD proposed. Each functional has its own relaxations. Against measurements, the static permittivity of stress-free cells in r²SCAN+rVV10 had errors of −31 to +145% (8 values) in HfO2 and its alloys and −11 to +27% (6 values) in ZrO2 and its alloys."], "members": [{"member": "Y", "r²SCAN+rVV10": 21.0, "r²SCAN": 21.5, "PBEsol": 22.2, "LDA": 21.0}, {"member": "La", "r²SCAN+rVV10": 23.2, "r²SCAN": 23.8, "PBEsol": 23.9, "LDA": 22.6}, {"member": "Al", "r²SCAN+rVV10": 20.9, "r²SCAN": 21.3, "PBEsol": 21.9, "LDA": 20.8}], "agreement": {"margin": 0.2, "all methods": {"on_each_member's_sign": {"agree": 3, "disagree": 0}, "on_each_pair's_order": {"agree": 2, "disagree": 0, "too_close_to_tell": 1}}, "r²SCAN against r²SCAN+rVV10": {"on_each_member's_sign": {"agree": 3, "disagree": 0}, "on_each_pair's_order": {"agree": 2, "disagree": 0, "too_close_to_tell": 1}, "mean_difference": 0.5, "mean_absolute_difference_as_percent_of_the_mean_size": 2.3, "mean_absolute_difference_in_changes_between_members_as_percent_of_their_mean_size": 8.7}, "PBEsol against r²SCAN+rVV10": {"on_each_member's_sign": {"agree": 3, "disagree": 0}, "on_each_pair's_order": {"agree": 2, "disagree": 0, "too_close_to_tell": 1}, "mean_difference": 0.967, "mean_absolute_difference_as_percent_of_the_mean_size": 4.5, "mean_absolute_difference_in_changes_between_members_as_percent_of_their_mean_size": 21.7}, "LDA against r²SCAN+rVV10": {"on_each_member's_sign": {"agree": 3, "disagree": 0}, "on_each_pair's_order": {"agree": 2, "disagree": 0, "too_close_to_tell": 1}, "mean_difference": -0.233, "mean_absolute_difference_as_percent_of_the_mean_size": 1.1, "mean_absolute_difference_in_changes_between_members_as_percent_of_their_mean_size": 26.1}}}]}